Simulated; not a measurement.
{"formula": "AgPtF5", "space_group": "C2/c", "property": "surface energy and band edges", "of": {"face": "(1 3 -1)", "termination": "half a plane of F, with F at 0.50 Å, half a plane of F at 0.72 Å and F at 1.04 Å beneath it as cut"}, "method": {"name": "r²SCAN on a slab, with HSE06 for the band edges that are marked so", "program": "dft", "known_error": "In our tests on ten faces, ionisation energies were on average 0.4 eV off in HSE06 and 0.8 in r²SCAN, and up to 1.1 and 1.7 too low (MgO), and seven faces' affinities 0.3 and 0.4 eV off on average, and up to 0.9 and 1.2; the surface energy is untested."}, "notes": ["The cut isn't flat, but goes round some atoms.", "The cut breaks 13.3 Ag–F (2.49 to 2.62 Å) bonds per nm², for the two new faces together.", "The slab is bare and stoichiometric. A learned potential (PET-OMat) chose its cut and starting positions, from which r²SCAN relaxed it, with its middle held. A reconstruction may have been missed.", "The values leave out spin–orbit coupling.", "The remaining notes are on the crystal's structure and ground state.", "r²SCAN puts Cu's and Ag's filled d levels too high, so such a compound's gap is typically 1 to 2 eV too narrow, and can close."], "values": {"surface_energy_J_per_m2": 0.27, "ionisation_energy_eV": 7.64, "electron_affinity_eV": 7.15, "ionisation_energy_hse06_eV": 8.68, "electron_affinity_hse06_eV": 6.93, "gap_at_face_eV": 0.48, "tensile_surface_stress_averaged_over_directions_N_per_m": -0.2, "outer_atoms_move_out_from_slab_middle_A": {"F": -0.07}}, "structure": {"cell": {"a": 8.713, "b": 9.872, "c": 6.387, "beta": 126.97}, "sites": [["Ag", "4e", 0, 0.1294, 0.25], ["Pt", "4c", 0.25, 0.25, 0], ["F", "4e", 0, 0.66, 0.25], ["F", "8f", 0.1381, 0.0827, 0.0117], ["F", "8f", 0.2436, 0.3028, 0.2881]], "relaxed_in": "r²SCAN", "starting_structure": "a guess, made by putting other elements into another crystal's structure, and relaxing or resizing it with learned potentials", "slab": {"atoms": 84, "thickness_A": 17.5, "surface_cell": {"a": 7.06, "b": 10.84, "gamma": 100.5}}}, "ground_state": {"method": "r²SCAN", "program": "dft", "energy_above_hull_meV_per_atom": 0, "magnetic_order": "none"}, "run_times": {"this_property": ["The learned potential PET-OMat, first guess at the structure, which DFT may not use (14 atoms): 13 s on 4 vCPUs (AMD EPYC).", "The learned potential PET-OMat, screening and relaxations of candidate slabs, 3 runs (at most 128 atoms): from 67 s (1 face) to 12 min (14 faces) on 16 vCPUs, summing to 15 min.", "r²SCAN relaxation in a fixed cell, 6 runs (cell with vacuum): from 27 s (28 atoms, 16 k-points, 5 steps) to 76 s (84 atoms, 12 k-points, 6 steps) on 16 vCPUs (AMD EPYC), summing to 4.5 min.", "r²SCAN single point, 8 runs (cell with vacuum): from 12 s (42 atoms, 9 k-points) to 55 s (70 atoms, 20 k-points) on 16 vCPUs (AMD EPYC), summing to 3.8 min.", "r²SCAN single point, 4 runs: from 21 s (28 atoms, 9 k-points, cell with vacuum) to 27 s (14 atoms, 140 k-points) on 4 vCPUs (AMD EPYC), summing to 97 s.", "r²SCAN single point with band energies, 3 runs (cell with vacuum): from 43 s (42 atoms, 20 k-points, bands at 20 k-points) to 86 s (84 atoms, 12 k-points, bands at 17 k-points) on 16 vCPUs (AMD EPYC), summing to 3.5 min.", "r²SCAN single point with band energies, 2 runs (14 atoms, bands at 1 k-point): 12 s (75 k-points) and 13 s (90 k-points) on 4 vCPUs (AMD EPYC).", "HSE06 single point with band energies (14 atoms, 75 k-points, bands at 4 k-points): 27 s on 16 vCPUs (AMD EPYC).", "HSE06 single point, 3 runs (cell with vacuum): from 47 s (28 atoms, 9 k-points) to 2.9 min (56 atoms, 6 k-points) on 16 vCPUs (AMD EPYC), summing to 4.6 min.", "Together these used 8.7 vCPU-hours.", "These runs were for 3 cuts of its faces together."]}}